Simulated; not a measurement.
{"material": "amorphous Al₅₉Ge₄₁ oxide", "nominal_atomic_percent": {"Al": 21.81, "Ge": 15.16, "O": 63.03}, "how_its_cells_were_made": "The learned potential PET-MAD-S 1.6 cooled 6 melts of about 100 atoms (starting temperature 3200 to 3600 K) at 71 to 79 K/ps, with its pressure corrected to DFT's, to 45% of their starting temperature, and then to 300 K in a few ps. VASP, in r²SCAN+rVV10 without spin, then relaxed each glass's atoms and volume at 0 K. Springs kept the hot anions from pairing. So fast a quench leaves more disorder than a real glass has, and the composition may really crystallise or unmix.", "cell": "Number 6 of 6. One cell's values scatter about the glass's.", "atoms_in_the_cell": {"Al": 22, "Ge": 15, "O": 63}, "structure": {"method": "A learned potential's quench, last relaxed in r²SCAN+rVV10 by our DFT code.", "cubic_cell_side_angstrom": 10.594, "positions_angstrom": {"Al": [[5.79, 7.56, 4.79], [2.59, 3.44, 5.05], [7.82, 1.22, 1.95], [2.88, 0.79, 4.88], [7.27, 8.15, 7.8], [0.96, 1.73, 2.73], [6.95, 9.88, 5.78], [3.05, 7.75, 1.39], [10.36, 4.58, 3.75], [4.01, 10.26, 8.88], [1.67, 4.87, 0.03], [1.86, 10.41, 10.53], [0.49, 2.87, 9.31], [9.61, 0.49, 10.24], [6.68, 0.26, 8.95], [3.05, 8.29, 6.39], [1.63, 5.36, 7.46], [2.95, 7.38, 9.1], [5.12, 1.95, 6.71], [9.41, 3.4, 1.35], [0.03, 7.68, 7.7], [2.98, 6.17, 4.65]], "Ge": [[8.97, 5.63, 6.85], [6.09, 3.68, 0.66], [10.5, 2.71, 6.39], [3.15, 2.2, 0.35], [7.06, 3.46, 8.46], [5.15, 10.02, 2.78], [7.7, 1.97, 4.95], [0.5, 7.93, 0.37], [3.89, 4.95, 2.33], [7.52, 4.91, 3.9], [1.18, 10.48, 7.23], [5.65, 8.09, 10.47], [9.51, 10.04, 3.81], [8.29, 8.82, 1.01], [0.82, 7.67, 3.61]], "O": [[1.93, 7.38, 7.52], [2.58, 4.98, 6.05], [2.12, 0.03, 8.67], [3.58, 4.5, 3.99], [2.32, 5.58, 9.09], [8.46, 4.46, 7.99], [3.89, 8.63, 8.06], [0.87, 5.91, 3.6], [4.18, 7.08, 10.5], [3.5, 6.61, 2.76], [4.86, 2.49, 0.45], [9.56, 7.69, 1.26], [0.58, 3.66, 5.09], [2.82, 4.08, 1.24], [10.54, 7.45, 9.39], [7.34, 9.92, 7.61], [0.15, 3.28, 2.55], [1.49, 8.46, 2.18], [3.58, 2.15, 5.91], [6.17, 0.64, 2.09], [0.2, 9.87, 0.17], [6.49, 6.25, 3.96], [5.07, 0.8, 8.03], [6.77, 3.45, 4.47], [8.74, 7.29, 7.37], [10.36, 1.36, 8.95], [7.42, 1.87, 9.13], [2.56, 10.03, 6.09], [8.83, 4.76, 2.7], [0.62, 3.66, 7.72], [8.5, 10.04, 2.31], [2.28, 8.61, 10.4], [6.07, 9.19, 4.11], [8.79, 2.44, 6.28], [6.78, 8.02, 1.24], [8.49, 10.45, 5.14], [1.99, 7.7, 4.91], [8.15, 10.05, 10.26], [6.32, 1.05, 5.64], [2.23, 2.11, 3.88], [3.84, 0.0, 3.73], [9.39, 1.58, 0.99], [5.56, 4.82, 1.88], [8.56, 1.76, 3.47], [1.74, 1.34, 1.17], [4.22, 7.21, 5.49], [8.88, 5.19, 5.13], [6.45, 4.47, 9.77], [0.08, 6.01, 6.91], [5.53, 9.76, 9.82], [0.9, 1.29, 6.24], [10.55, 4.02, 10.57], [9.88, 8.34, 4.11], [3.51, 0.5, 10.44], [6.62, 8.14, 6.19], [6.62, 7.41, 9.19], [10.53, 9.33, 7.14], [1.55, 6.45, 0.81], [0.38, 0.29, 3.54], [4.4, 8.93, 1.63], [7.54, 2.99, 1.31], [5.91, 3.41, 7.19], [2.2, 3.03, 9.71]]}}, "density": {"method": "The volume that VASP's r²SCAN+rVV10 gave after the learned potential's quench.", "known_error": "It was 4% from the measured density (root mean square) in 45 oxide glasses and dense films.", "g_per_cm3": 3.76}, "thermal_conductivity": {"method": "Calculated by the harmonic theory of Allen and Feldman, in r²SCAN+rVV10 without spin, by our plane-wave PAW DFT code. That relaxed the cell's atoms again at its volume, to 0.003 eV/Å, and found its force constants by perturbation theory, at 500 eV and Γ. They were interpolated to 4×4×4 wavevectors, with the long-ranged forces of the Born charges. A mode's diffusivity sums its couplings to the others by the heat flux, and we gave that sum's delta function a Gaussian's standard deviation of 1.4 meV, which is four spacings of the lower half of the modes. The modes have Bose–Einstein statistics, and the structure is frozen at every temperature. Anharmonicity, the long free paths of sound waves, any electrons' heat and a film's interfaces are left out.", "known_error": "It usually reads low, and it failed its check on films. For about 55 bulk oxide glasses at room temperature, it gave a median 0.8 of the measured value, and 0.65 to 1.1 for eight in ten. About a quarter of those were measured as diffusivities, which we multiplied by our own heat capacities. For 19 oxide and nitride films the median was 0.8 too, but that range was 0.5 to 1.6, and it predicted the changes between one laboratory's films no better than assuming none. In–Zn and In–Ga–Zn oxides read 0.45 to 0.75, and no oxide of Hf or Zr could be checked. Other temperatures are nearly unchecked, and the cold values can be much lower still, as Si₃N₄'s was at 100 K.", "at_300_k_w_per_m_k": 0.942, "along_x_y_and_z_at_300_k_w_per_m_k": [0.93, 0.957, 0.938], "by_temperature_w_per_m_k": {"100 K": 0.429, "150 K": 0.623, "200 K": 0.764, "250 K": 0.867, "300 K": 0.942, "400 K": 1.04, "500 K": 1.1, "600 K": 1.13}}, "dielectric_response": {"method": "Perturbation theory in r²SCAN+rVV10 by our DFT code, on a shifted 2×2×2 mesh, with the ions' part from the harmonic modes at Γ. One soft mode can dominate that part in a cell.", "known_error": "These weren't themselves checked against measurements. In 356 oxide cells both constants were a median 2% above those of a method in VASP, whose static constant erred by about 25% against measured oxides. That one was 1.6 to 1.8 times too high for five of nine films with much La or Zr, and only 0.4 to 0.6 of the four highest measured constants, those of Nb₂O₅, SrTa₂O₆, LaLuO₃ and a bismuth borate.", "electronic_dielectric_constant": 2.91, "static_dielectric_constant": 8.02, "mean_born_charges_e": {"Al": 2.84, "Ge": 3.37, "O": -1.79}}, "run_times": ["r²SCAN+rVV10 relaxation, perturbation theory with a field and Allen–Feldman sums in our DFT code (100 atoms): 388 s on 16 vCPUs (AMD EPYC)."]}